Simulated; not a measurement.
{"formula": "Ti3Ir2Sn3", "space_group": "P-62m", "property": "Mössbauer parameters", "of": {"nucleus": "119Sn"}, "method": {"name": "r²SCAN", "program": "dft", "known_error": "In our tests its isomer shifts missed 27 measured ones by 0.12 mm/s on average, and its splittings were typically a quarter off, and too large for tin(II)."}, "notes": ["The parameters are for atoms at rest. Velocities are for the γ ray of 23.87 keV. The splitting has the sign of eQVzz, for the excited level's tabulated quadrupole moment Q of −132 mb (Stone, IAEA, INDC(NDS)-0833, 2021).", "The hyperfine field rests on the calculated magnetic order, leaves out its orbital and dipolar parts, and isn't given as a value. At Sb in Pd₂MnSb it was 15% too large (Phys. Rev. C 13, OSTI 7362589).", "The isomer shift is against CaSnO₃ or SnO₂, from the density at the nucleus by a straight line that is fitted to the measured shifts of 27 sites. How well it ranks similar crystals hasn't been tested.", "Spin–orbit coupling is left out, which can move the gradients at and beside Ir and Sn. In our tests it moved some heavy elements' by next to nothing, and Bi's in Bi₂Se₃ by over half.", "The gradients are those of the magnetic state, whose order, uneven filling of the orbitals or slight distortion can give a site a gradient or an asymmetry that the structure's symmetry forbids."], "caution": "The crystal's structure or ground state is in some doubt; see the notes after the results.", "structure": {"cell": {"a": 7.441, "c": 2.976}, "sites": [["Ti", "3f", 0.3869, 0, 0], ["Ir", "2d", "1/3", "2/3", 0.5], ["Sn", "3g", 0.7434, 0, 0.5]], "relaxed_in": "r²SCAN", "starting_structure": "a calculated one from the Alexandria database"}, "values": {"sites": {"Sn": {"isomer_shift_mm_per_s": 1.74, "quadrupole_splitting_mm_per_s": 1.05, "Vzz_1e21_V_per_m2": -12.6, "asymmetry": 0.12, "Vzz_axis": "at right angles to c", "contact_hyperfine_field_T": null}}}, "ground_state": {"method": "r²SCAN", "program": "dft", "energy_above_hull_meV_per_atom": 79, "magnetic_order": "ferrimagnetic", "kind_of_order_is_decided_in_this_method": false}, "notes_on_the_results": {"notes": ["At Sn the calculation gives a contact hyperfine field of −6.5 to +0.1 T, counted as positive along the crystal's net spin moment.", "By Löwdin's projections, Sn's valence shell holds 1.39 s and 2.97 p electrons, of which the p orbital along the axis of Vzz holds 1.11 electrons, and the two across it 0.93 each on average. These counts move charge from anions to cations, so they compare only between sites with like neighbours, and to about 0.03 electron. In our tests an imbalance of under 0.2 electron followed the gradient poorly. In a few test crystals an s electron was worth about +3.6 mm/s of shift, and a p electron −0.4.", "The remaining notes are on the crystal's structure and ground state.", "The magnetic order is undecided, since most of the net moment is that of Ti spins, alone or in chains or layers, on which the other spins' couplings largely cancel, and no order was obtained that differs only in that these alternate. DFT often gives a metal weak moments that the real one lacks, so this one's may not be real."]}, "run_times": {"this_property": ["r²SCAN single point with electric field gradients, 2 runs (8 atoms, spin-polarised): 78 s (1,701 k-points) and 2.7 min (3,267 k-points) on 16 vCPUs (AMD EPYC).", "r²SCAN single point (8 atoms, 833 k-points, spin-polarised): 64 s on 16 vCPUs (AMD EPYC).", "Together these used 81 vCPU-minutes."]}}